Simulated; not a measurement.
{"formula": "Co2FeAl", "space_group": "Fm-3m", "property": "dilute substitutional solute", "of": {"solute": "Ru"}, "method": {"name": "r²SCAN supercell, relaxed in a fixed cell and corrected for its strain", "program": "dft", "known_error": "In pure non-magnetic metals, plain r²SCAN missed 22 measured heats of solution by 0.13 eV on average and up to 0.5, 32 changes of volume by 0.6 Å³ and up to 3.8, with transition metals' the worst, and 18 bindings with a vacancy by 0.07 eV and up to 0.2, and all three heats at saturation were 0.3 to 0.7 eV too high; no compound was checked; no magnet was checked in this functional."}, "notes": ["Those differ slightly, which adds to the error of any difference between the runs, and can by itself fail a check.", "One atom of Ru took the place of one of Co or Fe or Al in a ferromagnetic supercell of 64 atoms that repeats every 9.8 Å, and the atoms were relaxed in the fixed cell. Each of three unlike sites was calculated.", "No site between the atoms was calculated. Each relaxation kept its starting symmetry, so a lower form with less would have been missed. Zero-point motion and the entropy of vibrations are left out.", "The remaining notes are on the crystal's structure and ground state.", "r²SCAN can give a metal moments that are too large, or that the real one lacks, and can choose the wrong order."], "values": {"replaces": "Co", "heat_of_solution_from_its_element_eV": -0.28, "chemical_potential_of_the_replaced_atom_for_that_heat_from_its_element_eV": -0.45, "replaces_at_saturation": "Fe", "heat_of_solution_at_saturation_eV": 0.45, "change_of_volume_Å3_per_solute_atom": 4.3, "solute_moment_μB": 0.2}, "structure": {"cell": {"a": 5.659}, "sites": [["Co", "8c", 0.25, 0.25, 0.25], ["Fe", "4a", 0, 0, 0], ["Al", "4b", 0.5, 0.5, 0.5]], "relaxed_in": "r²SCAN", "starting_structure": "a calculated one from the Materials Project"}, "ground_state": {"method": "r²SCAN", "program": "dft", "energy_above_hull_meV_per_atom": 0, "magnetic_order": "ferromagnetic"}, "notes_on_the_results": {"notes": ["Its heat of solution on Co is −0.28 eV, counted from hcp Ru (space group P6_3/mmc), so dissolving it gives off heat. That is for the growth of the host that favours the solute most, with a chemical potential, counted from the element at 0 K, of −0.45 eV for Co, in equilibrium with solid CoAl from the Materials Project and solid Fe₃Al from our own calculations. It would be 0.08 eV on Fe and 0.31 eV on Al, in the growth that favours each. So those differences aren't site preferences. In a growth in which the host is poorest in Co, the Ru prefers the site of Co to that of Fe by 0.82 eV. In a growth in which the host is poorest in Fe, the Ru prefers the site of Fe to that of Co by 0.09 eV. In a growth in which the host is poorest in Al, the Ru prefers the site of Fe to that of Co by 0.04 eV. At saturation the heat on Fe is 0.45 eV, with chemical potentials, counted from the elements at 0 K, of −0.33 eV for Ru and −0.45 eV for Fe, in equilibrium with elemental Co, solid Fe₃Co₄Al from Alexandria and solid CoRuAl₂ from the Materials Project. That heat depends on how stable solid Fe₃Co₄Al really is, for which only a predicted structure was used. The higher that is, the less dissolves.", "Relaxing moves the nearest atoms: 4 Fe by 0.05 Å outwards on average; 4 Al by 0.03 Å outwards on average; 6 Co by 0.01 Å outwards on average. By the cell's stress and the host's bulk modulus, each atom of Ru would swell the crystal by 4.3 Å³, or 38% of a mean atom's volume. For the fixed cell's strain, 0.01 eV has been taken off its energy there. The Ru has a moment of 0.16 μB, along the host's. It changes the crystal's net moment by −0.98 μB."]}, "run_times": {"this_property": ["Choice of a supercell: 3 s on 16 vCPUs (Intel Xeon).", "r²SCAN single point, 3 runs (4 atoms, 3,456 k-points, spin-polarised): 8 to 10 s each on 4 vCPUs, summing to 27 s.", "r²SCAN single point, 7 runs (64 atoms, spin-polarised): from 30 s (3×3×3 k-mesh) to 2.7 min (6×6×6 k-mesh) on 16 vCPUs (AMD EPYC), summing to 9.4 min.", "r²SCAN relaxation in a fixed cell, 6 runs (64 atoms, 3×3×3 k-mesh, spin-polarised): from 30 s (4 steps) to 72 s (5 steps) on 16 vCPUs (AMD EPYC), summing to 4.5 min.", "r²SCAN single point, 2 runs (64 atoms, 3×3×3 k-mesh, spin-polarised): 60 to 67 s each on 16 vCPUs (AMD EPYC).", "Together these used 4.3 vCPU-hours.", "Its runs, timed or not, include those on the perfect crystal, but not any shared ones behind its elements' energies and its competing phases."]}}